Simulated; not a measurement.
{"title": "On HfF₄(-111), one Hf atom takes 1 H in exchange for the surface's halide", "sort": "ligand exchange", "process": "A model of a step in thermal atomic layer etching. Materials and reagents are varied systematically, so this pair needn't be a known or workable etch.", "surface": "HfF₄(-111). The reacting atom is one of the top Hf atoms, chosen for its low coordination. It starts with 6 F as neighbours, of which 2 F are terminal.", "notation": "Each energy is that of its equation's right side less the left, so it's negative where energy is released. What isn't in square brackets is a gas.", "series": [{"series": "On fluorides and fluorinated surfaces, a metal atom takes 1 H in exchange for the surface's halide", "what_changes": "the surface", "here": "HfF₄(-111)"}, {"series": "On surfaces of HfF₄, a metal atom takes 1 H in exchange for the surface's halide", "what_changes": "the face or the site", "here": "HfF₄(-111)"}, {"series": "On HfF₄(-111), one Hf atom takes 1 of an anionic ligand in exchange for the surface's halide", "what_changes": "the ligand", "here": "H"}, {"series": "On HfF₄(-111), one Hf atom takes one H after another", "what_changes": "their number", "here": 1}], "method": {"slab": "The slab was cut from the crystal, at r²SCAN+rVV10's lattice, as a stoichiometric and nonpolar one whose ending the learned potential PET-MAD chose. Both its sides were relaxed in r²SCAN+rVV10 before its lowest atoms were held. For this record DFT relaxed all but the 69 held atoms of the slab's 195 (Hf₃₉F₁₅₆), in a periodic cell of 12.51 by 15.25 Å at 111° (1.78 nm²) that is 35 Å high.", "dft": "Plane-wave PAW DFT in our DFT code, with a cutoff of 570 eV (around which the plane waves fade out), the Γ point alone, Gaussian smearing of 0.02 eV and a dipole correction. Each gas is one molecule in a box, at the same cutoff. Structures were converged on r²SCAN+rVV10's own forces, to 0.03 eV/Å unless a doubt says otherwise, by our optimiser, in which a learned potential only chooses the next point. Each energy is then a single point with a search for lower electronic states, magnetic ones included. The values in HSE06-D3(BJ), rev-vdW-DF2, RPBE and ωB97M-V are such single points on r²SCAN+rVV10's structures, and not those methods' own minima or saddles. RPBE has no dispersion term, so can put a state that dispersion binds, as it does a large adsorbed molecule, far too high.", "search": "Each changed surface was searched with the potential PET-MAD-S 1.6, learned from r²SCAN without spin, with D3(BJ) added, in 144 to 480 relaxations from random starts, short hot dynamics, ligands placed anew and hops of anions. Only forms in which every ligand is whole and bonded to the reacting atom, and no other metal atom has moved by over 1.6 Å, were counted. Those counts include a deeper search, from new starts and with more moves of anions, for the surface without its Hf atom and 4 F. The vacancy was also searched without the limit on moves, which gained 0.1 eV at most. Molecules' shapes and spins were searched with the learned potential OrbMol-v2. DFT relaxed the lowest one or few of each, and its own lowest is given. A lower form may exist.", "crystal": "The bulk crystal is HfF₄ in the space group C2/c, relaxed in r²SCAN+rVV10, with a 3×3×4 mesh of k-points."}, "known_errors": ["This sort missed our check against the temperatures at which chlorosilanes and TiCl₄ begin to etch fluoride powders, which tests only an order. Over 17 cases, the energy of an atom's whole removal from one flat face in r²SCAN+rVV10 put 28 of 38 like pairs (74%) in the measured order, where the mark was 75% and chance gives 50%. Those cases rest on seven slabs, and no other ligand or sort of surface was tested.", "A search with twice the effort and another seed led DFT to a form of one of the changed surfaces over 0.1 eV lower in 11 of 46 repeated cases (by up to 1.33 eV). Those repeats were made without any deeper search. On halides, slabs with 1.5 to 2.1 times the atoms changed 12 cases' energies by 0.076 eV on average (2.1% of their mean size), and by at most 0.22. VASP, on the same structures and where it found the same total moments, changed 26 cases' energies by 0.035 eV on average (1.3% of their mean size), and by at most 0.18. A finer k-mesh changed 24 cases' energies by 0.007 eV on average (0.2% of their mean size), and by at most 0.08.", "With two or more ligands on the atom, one search alone can miss a far lower form. ", "Molecules and crystals passed our check of the changes between like cases, against measured or tabulated enthalpies, which include the vibrations that these energies lack. r²SCAN+rVV10's mean errors, with their shares of the enthalpies' mean size, were 0.17 eV (5%) for 19 sublimations of halides, 0.10 eV (9%) for 13 gaseous dimers and adducts, 0.31 eV (33%) for 9 gas reactions that each exchange two to four F for Cl (half of it from InF₃ alone) and 0.33 eV (35%) for 4 reactions that form gaseous acetylacetonates. In the first two groups its values mostly lie above the enthalpies. On r²SCAN+rVV10's structures the four shares were 4, 8, 50 and 52% in HSE06-D3(BJ); 11, 10, 39 and 46% in rev-vdW-DF2; 43, 42, 41 and 53% in RPBE; 4, 5, 35 and 24% in ωB97M-V.", "Energies are electronic ones, extrapolated to no smearing, with no zero-point, thermal or entropy terms and no spin–orbit coupling. They hold for this slab and coverage, and the slab's size wasn't varied for this case.", "These are differences between minima. No barrier was calculated, nor any decomposition of the ligands, and each gas is the one written molecule, though some would condense or form larger ones."], "values": [{"quantity": "energy to take up the last ligand from its acid", "definition": "[the starting surface] + H₂ → [the surface with 1 H on its Hf atom and 1 F fewer] + HF", "eV": {"r²SCAN+rVV10": 2.12, "HSE06-D3(BJ)": 1.84, "rev-vdW-DF2": 1.94, "RPBE": 1.68, "ωB97M-V": 2.03}, "agreement": "The 4 methods with dispersion agree on the sign, and span 0.28 eV, or 13% of r²SCAN+rVV10's value. RPBE, without dispersion, has the same sign as r²SCAN+rVV10."}, {"quantity": "energy for the atom to leave with its ligands", "definition": "[the surface with 1 H on its Hf atom and 1 F fewer] → [the surface without its Hf atom and 4 F] + HfHF₃", "eV": {"r²SCAN+rVV10": 3.0, "HSE06-D3(BJ)": 2.91, "rev-vdW-DF2": 2.49, "RPBE": 1.46, "ωB97M-V": 2.92}, "agreement": "The 4 methods with dispersion agree on the sign, and span 0.51 eV, or 17% of r²SCAN+rVV10's value. RPBE, without dispersion, has the same sign as r²SCAN+rVV10."}, {"quantity": "energy for the atom to leave as its plain halide", "definition": "[the starting surface] → [the surface without its Hf atom and 4 F] + HfF₄", "eV": {"r²SCAN+rVV10": 2.96, "HSE06-D3(BJ)": 2.79, "rev-vdW-DF2": 2.35, "RPBE": 1.16, "ωB97M-V": 2.95}, "agreement": "The 4 methods with dispersion agree on the sign, and span 0.61 eV, or 21% of r²SCAN+rVV10's value. RPBE, without dispersion, has the same sign as r²SCAN+rVV10."}, {"quantity": "energy of the whole removal from this site", "definition": "[the starting surface] + H₂ → [the surface without its Hf atom and 4 F] + HfHF₃ + HF", "eV": {"r²SCAN+rVV10": 5.12, "HSE06-D3(BJ)": 4.75, "rev-vdW-DF2": 4.43, "RPBE": 3.15, "ωB97M-V": 4.95}, "agreement": "The 4 methods with dispersion agree on the sign, and span 0.69 eV, or 13% of r²SCAN+rVV10's value. RPBE, without dispersion, has the same sign as r²SCAN+rVV10."}, {"quantity": "energy of the whole removal from the bulk crystal", "definition": "[one Hf atom's share of the bulk crystal] + H₂ → HfHF₃ + HF", "eV": {"r²SCAN+rVV10": 4.88, "HSE06-D3(BJ)": 4.34, "rev-vdW-DF2": 4.06, "RPBE": 2.47, "ωB97M-V": 4.77}, "agreement": "The 4 methods with dispersion agree on the sign, and span 0.82 eV, or 17% of r²SCAN+rVV10's value. RPBE, without dispersion, has the same sign as r²SCAN+rVV10."}, {"quantity": "energy to take up the last ligand from another reagent", "definition": "[the starting surface] + SiH₄ → [the surface with 1 H on its Hf atom and 1 F fewer] + SiH₃F", "eV": {"r²SCAN+rVV10": 0.96, "HSE06-D3(BJ)": 0.84, "rev-vdW-DF2": 0.84, "RPBE": 0.71, "ωB97M-V": 0.93}, "agreement": "The 4 methods with dispersion agree on the sign, and span 0.12 eV, or 12% of r²SCAN+rVV10's value. RPBE, without dispersion, has the same sign as r²SCAN+rVV10."}, {"quantity": "energy of the whole removal from this site by that reagent", "definition": "[the starting surface] + SiH₄ → [the surface without its Hf atom and 4 F] + HfHF₃ + SiH₃F", "eV": {"r²SCAN+rVV10": 3.96, "HSE06-D3(BJ)": 3.75, "rev-vdW-DF2": 3.33, "RPBE": 2.17, "ωB97M-V": 3.85}, "agreement": "The 4 methods with dispersion agree on the sign, and span 0.63 eV, or 16% of r²SCAN+rVV10's value. RPBE, without dispersion, has the same sign as r²SCAN+rVV10."}], "notes": ["In the search for the surface with 1 H on its Hf atom and 1 F fewer, the learned potential met a form 1.93 eV below its own lowest, in which a ligand broke up or bonded to another atom than a metal's, and which DFT didn't calculate. That potential is unreliable where electrons pass to such a metal: it put a hydride on ZrF₄ 2.2 eV lower with its H moved to an F, which in r²SCAN+rVV10 is 2.7 eV higher.", "With 1 H, 1 H lies under the surface, and no way there was calculated. So that state's energy isn't that of binding on top."], "states": {"about": "All of these are r²SCAN+rVV10's, unless a key names another method. An atom's number is its place in the cell, and a bonded neighbour is any atom within about 1.3 times the sum of the covalent radii. A slab's gap and edges are those of the whole thin slab at its k-points, surface states and underside included, so they aren't the material's own. Where a molecule has no bound empty level, its LUMO is a state of its box. The dipole is the whole cell's, and is positive where its positive end is on top. Numbers differ from state to state. Positions are those of the reacting atom, its ligands and their bonded neighbours, or of the atoms around a vacancy, with the vacuum along +z.", "each": [{"state": "the starting surface", "formula": "Hf₃₉F₁₅₆", "bonded_neighbours_Å": {"Hf13": "F174 1.88, F175 1.88, F153 2.07, F76 2.08, F77 2.09, F82 2.13"}, "bonds_that_tie_it_to_the_surface_Å": {"Hf13": [2.07, 2.08, 2.09, 2.13]}, "bader_charges_e": {"Hf13": 2.89}, "gap_eV": {"r²SCAN+rVV10": 6.02, "HSE06-D3(BJ)": 7.61}, "band_edges_from_the_vacuum_eV": {"r²SCAN+rVV10": {"highest_filled": -10.51, "lowest_empty": -4.49}, "HSE06-D3(BJ)": {"highest_filled": -11.7, "lowest_empty": -4.09}}, "dipole_e_Å": -0.11, "positions_Å": "Hf13 6.33 10.29 19.48; F76 5.63 12.05 18.63; F77 7.32 10.35 17.64; F82 4.81 9.64 18.13; F153 6.89 8.31 19.21; F174 7.81 11.00 20.38; F175 5.08 10.06 20.86"}, {"state": "the surface with 1 H on its Hf atom and 1 F fewer", "formula": "Hf₃₉HF₁₅₅", "other_starts_relaxed_by_dft_lie_higher_by_eV": [0.27, 0.27], "bonded_neighbours_Å": {"Hf13": "F174 1.88, F175 1.89, F71 2.05, F76 2.05, F82 2.13, H195 1.96"}, "bonds_that_tie_it_to_the_surface_Å": {"Hf13": [2.05, 2.05, 2.13]}, "ligands'_bonds_to_metal_atoms_Å": ["H: H195–Hf11 1.88, H195–Hf13 1.96"], "rise_from_its_starting_place_Å": -0.17, "bader_charges_e": {"Hf13": 2.82, "H195": -0.57}, "gap_eV": {"r²SCAN+rVV10": 4.98, "HSE06-D3(BJ)": 6.19}, "band_edges_from_the_vacuum_eV": {"r²SCAN+rVV10": {"highest_filled": -9.46, "lowest_empty": -4.48}, "HSE06-D3(BJ)": {"highest_filled": -10.27, "lowest_empty": -4.08}}, "dipole_e_Å": -0.11, "positions_Å": "Hf11 7.65 10.60 15.65; Hf13 6.52 10.37 19.31; F71 7.08 8.42 19.00; F76 5.68 12.10 18.58; F82 4.89 9.69 18.12; F174 8.10 11.16 19.93; F175 5.46 10.11 20.85; H195 7.24 10.45 17.48"}, {"state": "H₂", "formula": "H₂", "bonded_neighbours_Å": {"H1": "H2 0.74"}, "bader_charges_e": {"H1": 0.0, "H2": 0.0}}, {"state": "HF", "formula": "HF", "bonded_neighbours_Å": {"H1": "F2 0.92"}, "bader_charges_e": {"H1": 0.72, "F2": -0.72}}, {"state": "the surface without its Hf atom and 4 F", "formula": "Hf₃₈F₁₅₂", "other_starts_relaxed_by_dft_lie_higher_by_eV": [0.0, 0.03, 0.03, 0.12], "bonded_neighbours_Å": {"F170": "Hf32 2.03, Hf9 2.42", "F75": "Hf35 2.17, Hf11 2.18", "Hf9": "8 F at 1.87 to 2.57", "Hf35": "F174 1.87, F149 2.04, F161 2.04, F155 2.13, F139 2.15, F75 2.17, F152 2.21", "Hf32": "F170 2.03, F152 2.04, F79 2.04, F80 2.07, F73 2.10, F154 2.11, F142 2.14", "F149": "Hf35 2.04, Hf20 2.21", "Hf20": "8 F at 1.90 to 2.27"}, "gap_eV": {"r²SCAN+rVV10": 6.05, "HSE06-D3(BJ)": 7.62}, "dipole_e_Å": 0.03, "positions_Å": "Hf9 4.80 12.93 17.19; Hf20 10.87 8.55 17.15; Hf32 4.08 8.89 16.50; Hf35 7.25 6.85 17.81; F75 7.18 8.93 17.17; F149 9.14 7.55 18.10; F170 4.79 10.53 17.47"}, {"state": "HfHF₃", "formula": "HfHF₃", "bonded_neighbours_Å": {"Hf1": "H2 1.82, F5 1.88, F3 1.88, F4 1.88"}, "bader_charges_e": {"Hf1": 2.61, "H2": -0.53, "F3": -0.69, "F4": -0.69, "F5": -0.69}, "homo_lumo_gap_eV": {"r²SCAN+rVV10": 6.26, "HSE06-D3(BJ)": 7.25}, "positions_Å": "Hf1 8.22 8.26 8.28; H2 6.71 7.92 9.25; F3 9.05 6.61 7.97; F4 7.66 9.08 6.68; F5 9.29 9.41 9.32"}, {"state": "HfF₄", "formula": "HfF₄", "bonded_neighbours_Å": {"Hf1": "F5 1.89, F2 1.89, F4 1.89, F3 1.89"}, "bader_charges_e": {"Hf1": 2.78, "F5": -0.69}}, {"state": "SiH₄", "formula": "SiH₄", "bonded_neighbours_Å": {"Si1": "H2 1.48, H4 1.48, H3 1.48, H5 1.48"}, "bader_charges_e": {"Si1": 2.77, "H5": -0.69}}, {"state": "SiH₃F", "formula": "SiH₃F", "bonded_neighbours_Å": {"Si1": "H3 1.48, H2 1.48, H4 1.48, F5 1.60"}, "bader_charges_e": {"Si1": 2.96, "H4": -0.7, "F5": -0.87}}]}, "run_times": ["r²SCAN+rVV10 relaxation in our DFT code, with the learned potential PET-MAD choosing the steps, 14 runs (190 to 195 atoms): 114 to 1,067 s each on 16 vCPUs (AMD EPYC, Intel Xeon).", "r²SCAN+rVV10 single point in our DFT code, with a search for lower electronic states, 14 runs (190 to 195 atoms): 252 to 568 s each on 16 vCPUs (AMD EPYC, Intel Xeon, Intel Xeon 6975P-C).", "search for low forms with the learned potential PET-MAD and D3(BJ), 6 runs (190 to 195 atoms): 3,254 to 8,924 s each on 16 vCPUs (AMD EPYC).", "rev-vdW-DF2 single point in our DFT code, with a search for lower electronic states, 4 runs (190 to 195 atoms): 109 to 279 s each on 16 vCPUs (AMD EPYC, Intel Xeon, Intel Xeon 6975P-C).", "RPBE single point in our DFT code, with a search for lower electronic states, 4 runs (190 to 195 atoms): 140 to 234 s each on 16 vCPUs (Intel Xeon, Intel Xeon 6975P-C).", "HSE06-D3(BJ) single point in our DFT code, with a search for lower electronic states (195 atoms): 31 s on one H200.", "ωB97M-V single point in our DFT code, with a search for lower electronic states (195 atoms): 111 s on one H200.", "HSE06-D3(BJ) single point in our DFT code, with a search for lower electronic states, 3 runs (190 to 195 atoms): 33 to 38 s each on one H100.", "ωB97M-V single point in our DFT code, with a search for lower electronic states, 3 runs (190 to 195 atoms): 108 to 123 s each on one H100.", "search for a molecule's low forms with the learned potential OrbMol-v2, 6 runs (2 to 5 atoms): 13 to 21 s each on 8 vCPUs (AMD EPYC, Intel Xeon).", "r²SCAN+rVV10 relaxation of a molecule in our DFT code, with the learned potential OrbMol-v2 choosing the steps, 6 runs (2 to 5 atoms): 10 to 37 s each on 16 vCPUs (AMD EPYC).", "r²SCAN+rVV10 single point of a molecule in our DFT code, with a search for lower electronic states, 6 runs (2 to 5 atoms): 32 to 98 s each on 8 vCPUs (AMD EPYC).", "rev-vdW-DF2 single point of a molecule in our DFT code, with a search for lower electronic states, 6 runs (2 to 5 atoms): 16 to 39 s each on 8 vCPUs (AMD EPYC).", "RPBE single point of a molecule in our DFT code, with a search for lower electronic states, 6 runs (2 to 5 atoms): 8 to 19 s each on 8 vCPUs (AMD EPYC).", "HSE06-D3(BJ) single point of a molecule in our DFT code, with a search for lower electronic states, 5 runs (2 to 5 atoms): 19 to 42 s each on 8 vCPUs (AMD EPYC).", "ωB97M-V single point of a molecule in our DFT code, with a search for lower electronic states, 4 runs (2 to 5 atoms): 66 to 215 s each on 8 vCPUs (AMD EPYC).", "a run of our DFT code that needed more memory (5 atoms): 107 s on 8 vCPUs (AMD EPYC).", "ωB97M-V single point of a molecule in our DFT code, with a search for lower electronic states (5 atoms): 19 s on one H200.", "HSE06-D3(BJ) single point of a molecule in our DFT code, with a search for lower electronic states (5 atoms): 11 s on one H200.", "ωB97M-V single point of a molecule in our DFT code, with a search for lower electronic states (5 atoms): 17 s on one H100.", "r²SCAN+rVV10 single point of the bulk crystal in our DFT code, with a search for lower electronic states (30 atoms): 32 s on 16 vCPUs (AMD EPYC).", "rev-vdW-DF2 single point of the bulk crystal in our DFT code, with a search for lower electronic states (30 atoms): 13 s on 16 vCPUs (AMD EPYC).", "RPBE single point of the bulk crystal in our DFT code, with a search for lower electronic states (30 atoms): 12 s on 16 vCPUs (AMD EPYC).", "HSE06-D3(BJ) single point of the bulk crystal in our DFT code, with a search for lower electronic states (30 atoms): 26 s on one H200.", "ωB97M-V single point of the bulk crystal in our DFT code, with a search for lower electronic states (30 atoms): 43 s on one H200."]}